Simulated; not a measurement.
{"subject": "Diffusion of one Rh adatom at a B step (with a triangular microfacet) of Ag(111)", "series": ["Adatoms at a B step (with a triangular microfacet) of Ag(111), in which the adatom changes", "Rh adatoms at a B step (with a triangular microfacet) of metals' close-packed faces, in which the substrate's metal changes"], "substrate": "The cell has Ag₉₆ and one adatom, in 11.53 × 13.52 Å at 90°, and is 25.5 Å high. It was cut from the fcc crystal (a = 4.077 Å in r²SCAN+rVV10), with close-packed rows along x, and its lowest 48 atoms are held. The slab is the vicinal (3 3 2) face, whose straight steps have no kinks and lie only five or six rows apart. The clean slab was relaxed in each semilocal method, also from one random shake, which found nothing lower by over 0.02 eV. No other reconstruction was tried, whatever the real face does.", "method": {"r²SCAN+rVV10": "Plane-wave PAW in the DFT code, with a cutoff of 450 eV (the middle of a smooth one), 3 × 3 k-points centred on Γ, Gaussian smearing of 0.15 eV extrapolated to zero, and a dipole correction. Spin is collinear, with a free moment. Each site and saddle is converged to 0.03 eV/Å on DFT's own forces, and each saddle's DFT curvature along its path is negative or nearly zero, unless a doubt says otherwise. Forces had an SCF tolerance of 1e-6 eV an atom, which is looser than the default. Each energy had the default, and the program's search for lower electronic states.", "PBEsol": "Converged in the same way at its own lattice constant (-0.6%), with a cutoff of 420 eV. It had a search of its own, from r²SCAN+rVV10's paths. Its search took in a site that another search had found, and that proved lower in this method.", "RPBE": "Converged in the same way at its own lattice constant (+3.3%), with a cutoff of 420 eV. r²SCAN+rVV10's points didn't give its barriers, so it had a search of its own, from those paths.", "search": "The learned potential PET-MAD-S v1.6.0 and then PET-OMat-S v1.0.0, corrected to this case's 43 r²SCAN+rVV10 points, proposed the structures. From 18 unlike places it found 9 sites and traced 4 paths between sites, and 3 exchanges with one surface atom, of which DFT followed the lowest if it came within about 0.6 eV of the hops. Every energy here is DFT's, but which sites a saddle joins, and the stability of each point in other directions, rest on that corrected potential.", "left_out": "The energies have no zero-point or thermal part, and no spin–orbit coupling. The cell is neutral, and the surface has no defects but those named."}, "known_errors": ["Against 5 measured barriers along steps, r²SCAN+rVV10's median error is 35% (0.27 eV), and against 10 measured Ehrlich–Schwoebel barriers it is 0.15 eV (120% of their mean size), with 0.68 eV the worst. PBEsol's are 39% and 136%, and RPBE's 30% and 98%. Always guessing the median measured value would err by 18% and 0.05 eV (44%), so both miss our marks. It was noticed afterwards that one measured descent probably counts from a trap at the step's brink. Counted so, r²SCAN+rVV10's median error falls to 0.10 eV (85%), which still misses. Real steps have kinks, at which descent can be easier. On flat faces, mostly of metals, r²SCAN+rVV10's barriers have a median error of 26% against 87 measurements, which misses our mark of 20%.", "Against 26 measured adsorption energies of metal atoms, nearly all on metals, r²SCAN+rVV10's median error is 26% (0.53 eV; always guessing the measured median gives 15%), and it binds too strongly in 21. That misses our mark of 10%.", "A harder search from other starts, begun on another potential, was made for 7 random cases of this sort (1 slower one had not ended, and may do worse). It changed none of 27 barriers by over 0.03 eV, and 1 more had a value in only one of the searches. Rearranged structures are only met by chance, and it met one over 0.1 eV below the usual search's lowest in none of those cases.", "In 4 random cases at steps, one more layer with a finer k-mesh and more vacuum changed barriers by a mean of 0.02 eV (4% of their mean size) and at most 0.05 eV, and adsorption energies by a mean of 0.01 eV (1% or less of their mean size) and at most 0.01 eV. It changed one case's Ehrlich–Schwoebel barriers by more, from +0.09 to -0.06 eV by a hop, and from -0.07 to -0.16 by exchange. Wider terraces weren't tried. "], "meanings": "An adsorption energy is from the clean slab and the free atom, and is negative where the atom binds. The terrace's hop runs along the step, between the first and second rows behind the edge's own. A barrier for descending counts from the lowest site at the brink, or from the terrace's if the brink has none. An Ehrlich–Schwoebel barrier is the descent's saddle less that of the terrace's hop. In an exchange the adatom takes the place of an atom of the edge, and pushes it out to the step's foot. Exchange on the terrace and along the foot isn't covered, though on some (100) faces it is the terrace's easier move.", "doubts": ["Some of these results are doubtful; see the notes after them."], "energies_eV": {"barrier for hopping on the terrace": {"r²SCAN+rVV10": 0.032, "PBEsol": 0.064, "RPBE": 0.065}, "barrier for hopping along the step's foot": {"r²SCAN+rVV10": 0.437, "PBEsol": 0.485, "RPBE": 0.381}, "barrier for descending by a hop": {"r²SCAN+rVV10": 0.649, "PBEsol": 0.894, "RPBE": 0.635}, "Ehrlich–Schwoebel barrier, by a hop": {"r²SCAN+rVV10": 0.58, "PBEsol": 0.77, "RPBE": 0.505}, "barrier for descending by exchange": {"r²SCAN+rVV10": 0.005, "PBEsol": 0.008, "RPBE": 0.004}, "Ehrlich–Schwoebel barrier, by exchange": {"r²SCAN+rVV10": -0.063, "PBEsol": -0.116, "RPBE": -0.126}, "energy at the step's foot, from the terrace": {"r²SCAN+rVV10": -0.921, "PBEsol": -1.027, "RPBE": -0.745}, "adsorption energy at the step's foot": {"r²SCAN+rVV10": -3.749, "PBEsol": -4.527, "RPBE": -3.105}, "adsorption energy in the rearranged structure": {"r²SCAN+rVV10": -4.399}}, "agreement_between_methods": ["The barrier for hopping along the step's foot spans 0.104 eV among these 3 methods, or 24% of their mean size.", "The adsorption energy at the step's foot spans 1.422 eV among these 3 methods, or 37% of their mean size.", "Of descent by a hop and descent by exchange, descent by exchange is lower in r²SCAN+rVV10, PBEsol and RPBE.", "They agree on the sign of each energy that more than one of them gives."], "rates_per_second": {"about": "At 25, 100, 250 and 400 °C, for crossing one copy of that saddle from the site that its barrier counts from, by transition-state theory with no tunnelling or recrossing. Every method takes r²SCAN+rVV10's prefactors, which treat the adatom alone, on a held slab, as a quantum harmonic oscillator. The prefactors haven't been checked against measurements, and an error of 0.1 eV in a barrier changes a rate 49-fold at 25 °C and 5.6-fold at 400 °C.", "hopping on the terrace": {"prefactor": "2.0e12, 2.0e12, 2.0e12, 2.0e12 (from vibrations of 2.4, 2.5 and 4.3 THz at the site, and 3.0 and 4.3 THz across the saddle)", "note": "The barrier is under 3 kT from 25 °C in r²SCAN+rVV10, PBEsol and RPBE. The motion is then no longer by separate hops, and the rate is only a scale.", "r²SCAN+rVV10": "5.8e11, 7.5e11, 1.0e12, 1.2e12", "PBEsol": "1.7e11, 2.8e11, 4.9e11, 6.7e11", "RPBE": "1.6e11, 2.7e11, 4.8e11, 6.6e11", "fastest_over_slowest": "3.6, 2.8, 2.1, 1.8"}, "hopping along the step's foot": {"prefactor": "2.2e12, 2.2e12, 2.2e12, 2.2e12 (from vibrations of 2.5, 3.8 and 4.0 THz at the site, and 3.7 and 4.6 THz across the saddle)", "r²SCAN+rVV10": "9.0e4, 2.7e6, 1.3e8, 1.2e9", "PBEsol": "1.4e4, 6.1e5, 4.6e7, 5.1e8", "RPBE": "7.9e5, 1.6e7, 4.7e8, 3.1e9", "fastest_over_slowest": "57, 25, 10, 6"}, "descending by a hop": {"prefactor": "2.1e12, 2.1e12, 2.1e12, 2.1e12 (from vibrations of 1.6, 3.5 and 4.2 THz at the site, and 2.9 and 3.8 THz across the saddle)", "r²SCAN+rVV10": "2.2e1, 3.6e3, 1.2e6, 2.9e7", "PBEsol": "1.6e-3, 1.8e0, 5.1e3, 4.2e5", "RPBE": "3.9e1, 5.5e3, 1.6e6, 3.6e7", "fastest_over_slowest": "2.4e4, 3.1e3, 3.1e2, 87"}, "descending by exchange": {"prefactor": "2.0e12, 2.0e12, 2.0e12, 2.0e12 (assumed to be that for hopping on the terrace, so these rates may be tenfold off or more)", "note": "The barrier is under 3 kT from 25 °C in r²SCAN+rVV10, PBEsol and RPBE. The motion is then no longer by separate hops, and the rate is only a scale.", "r²SCAN+rVV10": "1.7e12, 1.7e12, 1.8e12, 1.9e12", "PBEsol": "1.5e12, 1.6e12, 1.7e12, 1.8e12", "RPBE": "1.7e12, 1.8e12, 1.9e12, 1.9e12", "fastest_over_slowest": "1.2, 1.1, 1.1, 1.1"}}, "sites_and_saddles_in_r²SCAN+rVV10": {"terrace site": {"nearest_neighbours_A": "2 Ag at 2.63, 1 Ag at 2.64", "distance_beyond_the_edge's_row_A": -3.24, "height_over_the_edge's_row_A": 2.04, "most_displaced_atom_of_the_slab": "Ag, by 0.09 Å", "adatom's_Bader_charge_e": -0.05, "adatom's_Hirshfeld_moment_muB": 1.39, "cell's_moment_muB": 1.37, "change_in_the_work_function_eV": -0.11, "atoms_around_the_adatom_A": "Rh 0.00 0.00 0.00; Ag 1.52 1.15 -1.81; Ag -1.52 1.15 -1.81; Ag 0.00 -1.37 -2.26; Ag 0.00 3.49 -1.41; Ag 2.86 -1.31 -2.18; Ag -2.87 -1.31 -2.18"}, "saddle on the terrace": {"energy_over_the_terrace_site_eV": 0.032, "nearest_neighbours_A": "2 Ag at 2.60, 1 Ag at 2.76", "distance_beyond_the_edge's_row_A": -3.87, "height_over_the_edge's_row_A": 2.03, "most_displaced_atom_of_the_slab": "Ag, by 0.19 Å", "adatom's_Bader_charge_e": -0.05, "adatom's_Hirshfeld_moment_muB": 1.39, "cell's_moment_muB": 1.37, "change_in_the_work_function_eV": -0.1, "adatom's_rough_share_of_the_motion_along_the_path": 0.75, "atoms_around_the_adatom_A": "Rh 0.00 0.00 0.00; Ag 1.13 -0.78 -2.20; Ag -0.47 1.88 -1.74; Ag -1.80 -0.68 -1.99; Ag 2.38 1.66 -1.54; Ag -0.39 -3.14 -2.50; Ag -3.30 1.75 -1.64"}, "site at the brink": {"energy_over_the_terrace_site_eV": -0.037, "nearest_neighbours_A": "2 Ag at 2.58, 1 Ag at 2.81, 1 Ag at 2.93", "distance_beyond_the_edge's_row_A": -1.12, "height_over_the_edge's_row_A": 1.87, "most_displaced_atom_of_the_slab": "Ag, by 0.41 Å", "adatom's_Bader_charge_e": -0.08, "adatom's_Hirshfeld_moment_muB": 1.3, "cell's_moment_muB": 1.27, "change_in_the_work_function_eV": -0.05, "atoms_around_the_adatom_A": "Rh 0.00 0.00 0.00; Ag -0.71 1.81 -1.69; Ag 0.95 -1.15 -2.11; Ag -1.91 -0.92 -1.85; Ag 2.11 1.32 -1.54; Ag -3.49 1.46 -1.63; Ag -0.56 0.32 -4.14"}, "saddle of the descent by a hop": {"energy_over_the_terrace_site_eV": 0.612, "nearest_neighbours_A": "2 Ag at 2.59", "distance_beyond_the_edge's_row_A": 1.11, "height_over_the_edge's_row_A": 1.77, "most_displaced_atom_of_the_slab": "Ag, by 0.09 Å", "adatom's_Bader_charge_e": 0.0, "adatom's_Hirshfeld_moment_muB": 1.67, "cell's_moment_muB": 1.63, "change_in_the_work_function_eV": -0.07, "adatom's_rough_share_of_the_motion_along_the_path": 0.94, "atoms_around_the_adatom_A": "Rh 0.00 0.00 0.00; Ag 1.53 -0.80 -1.93; Ag -1.53 -0.80 -1.93; Ag 0.00 -3.18 -2.26; Ag 0.00 0.57 -3.90; Ag 4.34 -0.79 -1.94; Ag -4.34 -0.79 -1.94; Ag 1.44 3.01 -3.54; Ag -1.44 3.01 -3.54"}, "saddle of the descent by exchange": {"energy_over_the_terrace_site_eV": -0.031, "nearest_neighbours_A": "1 Ag at 2.57, 1 Ag at 2.59, 1 Ag at 2.75, 1 Ag at 2.91", "distance_beyond_the_edge's_row_A": -1.02, "height_over_the_edge's_row_A": 1.76, "most_displaced_atom_of_the_slab": "Ag, by 0.66 Å", "adatom's_Bader_charge_e": -0.09, "adatom's_Hirshfeld_moment_muB": 1.26, "cell's_moment_muB": 1.21, "change_in_the_work_function_eV": -0.04, "adatom's_rough_share_of_the_motion_along_the_path": 0.27, "atoms_around_the_adatom_A": "Rh 0.00 0.00 0.00; Ag -0.58 1.96 -1.56; Ag 1.06 -1.27 -1.99; Ag -1.80 -1.04 -1.79; Ag 2.20 1.22 -1.46; Ag -3.32 1.34 -1.54; Ag -0.44 0.23 -4.00"}, "site at the step's foot": {"energy_over_the_terrace_site_eV": -0.921, "nearest_neighbours_A": "1 Ag at 2.62, 4 Ag at 2.72", "distance_beyond_the_edge's_row_A": 2.35, "height_over_the_edge's_row_A": -0.2, "most_displaced_atom_of_the_slab": "Ag, by 0.20 Å", "adatom's_Bader_charge_e": -0.16, "adatom's_Hirshfeld_moment_muB": 0.92, "cell's_moment_muB": 0.97, "change_in_the_work_function_eV": 0.02, "atoms_around_the_adatom_A": "Rh 0.00 0.00 0.00; Ag 0.00 -1.06 -2.40; Ag -1.45 1.44 -1.78; Ag 1.45 1.44 -1.78; Ag -1.44 -2.31 -0.19; Ag 1.44 -2.31 -0.19; Ag -2.88 -0.97 -2.21; Ag 2.88 -0.97 -2.21; Ag 0.00 3.87 -1.39"}, "saddle along the step's foot": {"energy_over_the_terrace_site_eV": -0.484, "nearest_neighbours_A": "1 Ag at 2.57, 1 Ag at 2.58, 2 Ag at 2.76", "distance_beyond_the_edge's_row_A": 2.29, "height_over_the_edge's_row_A": -0.18, "most_displaced_atom_of_the_slab": "Ag, by 0.29 Å", "adatom's_Bader_charge_e": -0.13, "adatom's_Hirshfeld_moment_muB": 1.03, "cell's_moment_muB": 1.02, "change_in_the_work_function_eV": 0.02, "adatom's_rough_share_of_the_motion_along_the_path": 0.84, "atoms_around_the_adatom_A": "Rh 0.00 0.00 0.00; Ag 0.00 -2.57 -0.14; Ag 0.00 1.65 -1.98; Ag 1.41 -0.91 -2.19; Ag -1.42 -0.91 -2.19; Ag 2.83 -2.24 -0.17; Ag -2.83 -2.24 -0.17; Ag -2.86 1.50 -1.76; Ag 2.86 1.50 -1.76"}, "rearranged structure": {"energy_over_the_terrace_site_eV": -1.571, "nearest_neighbours_A": "1 Ag at 2.67, 1 Ag at 2.74, 1 Ag at 2.75, 1 Ag at 2.76, 1 Ag at 2.77, 1 Ag at 2.79, 2 Ag at 2.82", "distance_beyond_the_edge's_row_A": -0.06, "height_over_the_edge's_row_A": -0.14, "most_displaced_atom_of_the_slab": "Ag, by 2.69 Å, with its neighbours 1 Ag at 2.72, 1 Rh at 2.74, 1 Ag at 2.76, 1 Ag at 2.83, 1 Ag at 2.88 Å", "adatom's_Bader_charge_e": -0.24, "adatom's_Hirshfeld_moment_muB": 0.0, "change_in_the_work_function_eV": 0.03, "atoms_around_the_adatom_A": "Rh 0.00 0.00 0.00; Ag 0.02 -1.12 -2.42; Ag -1.22 2.40 0.51; Ag 1.44 1.43 -1.85; Ag -1.41 -2.36 -0.20; Ag 1.43 -2.37 -0.19; Ag -1.42 1.35 -1.99; Ag -2.81 0.08 0.19; Ag 2.82 0.06 0.16; Ag -2.87 -1.11 -2.37; Ag 2.88 -1.09 -2.37; Ag 0.04 3.87 -1.46"}}, "clean_surface": {"work_function_eV": {"r²SCAN+rVV10": 4.37, "PBEsol": 4.46, "RPBE": 4.12}}, "free_atom": {"moment_muB": {"r²SCAN+rVV10": 3.0, "PBEsol": 3.0, "RPBE": 3.0}}, "notes_on_the_results": {"doubts": ["The search met a structure in which the atom has gone beneath the surface, or displaced or reacted with its atoms, and which is 0.65 eV lower in r²SCAN+rVV10, 0.66 eV lower in PBEsol and 0.62 eV lower in RPBE. So any barriers are those of a metastable adatom. In r²SCAN+rVV10 that structure is the exchange's end."]}, "run_times": ["r²SCAN+rVV10 relaxation of a bulk metal in the DFT code (1 atoms): 8 s on 8 vCPUs (AMD EPYC).", "r²SCAN+rVV10 relaxation of a clean slab (96 atoms): 615 s on 16 vCPUs (AMD EPYC).", "search for sites and paths on the learned potential PET-MAD-S v1.6.0 (97 atoms): 408 s on 8 vCPUs (AMD EPYC).", "r²SCAN+rVV10 single points that steer the search in the DFT code, 10 runs (97 atoms): 20 to 67 s each on one H100.", "search for sites and paths on the learned potential PET-OMat-S v1.0.0, corrected to the DFT points so far, 13 runs (97 atoms): 130 to 411 s each on 8 vCPUs (AMD EPYC, Intel Xeon).", "r²SCAN+rVV10 points that settle a minimum, and its search for lower states, in the DFT code, 7 runs (97 atoms): 50 to 123 s each on one H100.", "r²SCAN+rVV10 points that settle a saddle, and its search for lower states, in the DFT code, 6 runs (97 atoms): 69 to 98 s each on one H100.", "r²SCAN+rVV10 single point of a clean slab, with the search for lower states, in the DFT code (96 atoms): 610 s on 16 vCPUs (AMD EPYC).", "r²SCAN+rVV10 states of a free atom in the DFT code (1 atoms): 35 s on 8 vCPUs (AMD EPYC).", "r²SCAN+rVV10 single points for the adatom's vibrations in the DFT code, 6 runs (97 atoms): 80 to 103 s each on one H100.", "PBEsol relaxation of a bulk metal in the DFT code (1 atoms): 8 s on 8 vCPUs (AMD EPYC).", "PBEsol relaxation of a clean slab, 2 runs (96 atoms): 49 to 337 s each on 16 vCPUs (AMD EPYC).", "PBEsol single point of a clean slab, with the search for lower states, in the DFT code (96 atoms): 371 s on 16 vCPUs (AMD EPYC).", "PBEsol states of a free atom in the DFT code (1 atoms): 15 s on 8 vCPUs (AMD EPYC).", "PBEsol points that settle a minimum, and its search for lower states, in the DFT code, 6 runs (97 atoms): 36 to 77 s each on one H100.", "PBEsol points that settle a saddle, and its search for lower states, in the DFT code, 5 runs (97 atoms): 44 to 64 s each on one H100.", "RPBE relaxation of a bulk metal in the DFT code (1 atoms): 8 s on 8 vCPUs (AMD EPYC).", "RPBE relaxation of a clean slab, 2 runs (96 atoms): 40 to 499 s each on 16 vCPUs (AMD EPYC).", "RPBE single point of a clean slab, with the search for lower states, in the DFT code (96 atoms): 484 s on 16 vCPUs (AMD EPYC).", "RPBE states of a free atom in the DFT code (1 atoms): 13 s on 8 vCPUs (AMD EPYC).", "RPBE points that settle a minimum, and its search for lower states, in the DFT code, 4 runs (97 atoms): 37 to 66 s each on one H100.", "RPBE points that settle a saddle, and its search for lower states, in the DFT code, 6 runs (97 atoms): 44 to 70 s each on one H100.", "RPBE single points that steer the search in the DFT code, 5 runs (97 atoms): 18 to 36 s each on one H100.", "PBEsol single points that steer the search in the DFT code, 5 runs (97 atoms): 14 to 27 s each on one H100."]}